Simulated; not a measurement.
{"formula": "Sc2ZrGaC", "space_group": "P4/mmm", "property": "Bader charges", "method": {"name": "r²SCAN, with Bader's analysis of the density", "program": "our DFT code", "known_error": "In our tests on over 100 crystals, our DFT code's and VASP's mean charges of an element differed by 0.01 e in the median, and by about 0.3 e at most, in perchlorates, where our DFT code's match a calculation with all the electrons."}, "notes": ["A Bader charge is not an oxidation state: in a salt it's usually smaller, and in an alloy it also counts how the atoms share the space.", "Our own script averages the atoms' charges, and gives any maximum of the density on a bond between two like atoms of a non-metal or metalloid to those atoms.", "Electrons between the atoms, as in an electride, count as an atom's unless the density has a maximum there."], "values": {"mean_charges_e": {"Sc": 1.52, "Zr": 1.41, "Ga": -2.08, "C": -2.38}, "mean_basin_volumes_Å3": {"Sc": 11.6, "Zr": 16.5, "Ga": 33.3, "C": 16.3}}, "structure": {"cell": {"a": 4.441, "c": 4.524}, "sites": [["Sc", "2e", 0, 0.5, 0.5], ["Zr", "1a", 0, 0, 0], ["Ga", "1c", 0.5, 0.5, 0], ["C", "1b", 0, 0, 0.5]], "relaxed_in": "r²SCAN", "starting_structure": "a calculated one from the Alexandria database"}, "ground_state": {"method": "r²SCAN", "program": "our DFT code", "energy_above_hull_meV_per_atom": 41, "magnetic_order": "none"}, "run_times": {"this_property": ["Our DFT code, r²SCAN single point with Bader charges (5 atoms, 972 k-points): 12 s on 4 vCPUs (AMD EPYC)."]}}